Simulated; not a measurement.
{"material": "monolayer arsenene on Zn(0001)", "family": "contacts to monolayer semiconductors", "design": {"channel": "arsenene", "contact": "Zn", "face": null}, "system": "monolayer arsenene on Zn(0001)", "channel": "arsenene", "contact": "Zn", "contact_structure": "hcp", "contact_face": "(0001)", "method": "One unstrained sheet on a slab of the contact, relaxed in r²SCAN+rVV10 by our DFT code, with 0.1 eV of Gaussian smearing, from a structure that the learned potential PET-MAD had chosen and relaxed. The Fermi level and the electrostatic potential are from r²SCAN+rVV10 single points in our DFT code. The work of separation is from r²SCAN+rVV10 single points on the whole and its two parts, in our DFT code. The free sheet's HSE06 band edges, from our DFT code, with corrections for spin–orbit coupling and the k-mesh from r²SCAN+rVV10 in VASP 6.6.1 (our patched build), are placed by the electrostatic potential at the sheet's innermost atoms. The values are the cells' weighted mean. The sheet can shift the work function even of this contact's underside, so that is taken from a single point on each bare slab, with the contact's atoms left in place, in r²SCAN+rVV10 in our DFT code. The change in the vacuum level is counted from that bare underside too, so it includes any change that the sheet makes by moving the contact's top atoms.", "check_against_measurements": {"summary": "Against published spectra of 18 monolayers on clean conductors (such as those of Bruix et al.), hole barriers were 0.20 eV off (root mean square, and 0.64 at worst), and the change from one channel to another 0.13 eV off, while three monolayer transistors' electron barriers (Xing et al. and Liu et al.) were 0.16 to 0.63 eV under the calculated ones. The change from one contact to another is much less sure: in those spectra it was 0.23 eV off, no better than predicting no change (0.20), and in devices, mostly of thicker flakes that were calculated as one sheet, it was 0.34 eV off against 0.42, a gain that rests on one laboratory's series, with only 5 of 14 large calculated changes measured at half their size or more. One more measured contact gave no result, as its relaxation didn't settle. A later comparison, with one spectrum each of MoSSe, WSSe, PtTe₂, phosphorene, arsenene and PbI₂ (such as that of Sakano et al.), was worse: their hole barriers were 0.38 eV off (0.73 for phosphorene), and a change of channel 0.41 eV, against 0.73 for predicting none. Beyond those, only the dichalcogenides of Mo and W, PtSe₂, InSe and GaSe were compared. The other properties, the metallic compounds and most of the other contacts weren't.", "properties": {"electron barrier": {"bar": "missed, with an error of 0.23 eV in a change of contact in spectra, against 0.20 for predicting no change, though it met the bar in devices and, over all the spectra, for a change of channel", "least_change_taken_as_resolved": "0.45 eV"}, "hole barrier": {"bar": "missed, with an error of 0.23 eV in a change of contact in spectra, against 0.20 for predicting no change, though it met the bar in devices and, over all the spectra, for a change of channel", "least_change_taken_as_resolved": "0.45 eV"}}, "failed": {"a barrier's change between two contacts, against spectra": "an error in a change of 0.23 eV, against a bar of 0.40 and 0.20 for predicting no change, though it beat that against devices"}}, "limits": "This is an ideal, clean and static contact to an undoped sheet, unlike a metal that is evaporated straight onto one. The free sheet's edges are moved rigidly, which leaves out the contact's screening of the gap and the mixing of their states. Barriers read from transistors can be far lower. Only pure Fe, Co and Ni have spin, and no charge density wave is looked for, though a contact's free top layer can relax into one. A thin slab's work function and the change in its vacuum level swing with its thickness, and the sheet can settle differently on each slab. Here the two slabs' changes are 0.01 eV apart (0.3% of the work function).", "definitions": "The electron barrier is the sheet's conduction edge less the Fermi level, and the hole barrier the Fermi level less its valence edge. The spacing is between the two facing planes of atoms. The work of separation parts the two without letting either relax.", "free_sheet": {"structure": "buckled honeycomb", "lattice_A": [3.559, 3.559], "ionisation_energy_eV": 5.683, "electron_affinity_eV": 3.578}, "values": {"electron_barrier_eV": 0.625, "hole_barrier_eV": 1.48, "work_function_of_slab_underside_eV": 4.223, "vacuum_level_change_on_adding_sheet_eV": -0.006, "rigid_work_of_separation_J_per_m2": 0.504, "spacing_between_outer_planes_A": 3.006}, "cells": [{"contact_thickness": "4 planes", "contact_strains": [0.0001, 0.0001], "area_A2": 76.8, "weight": 0.5, "values": {"electron_barrier_eV": 0.637, "hole_barrier_eV": 1.468, "work_function_of_slab_underside_eV": 4.243, "vacuum_level_change_on_adding_sheet_eV": -0.013, "rigid_work_of_separation_J_per_m2": 0.503, "spacing_between_outer_planes_A": 3.015}, "largest_force_eV_per_A": 0.015, "structure_from_learned_potential": {"cell_A": [[-1.78, 9.248, 0.0], [-7.119, -6.165, 0.0], [0.0, 0.0, 25.885]], "symbols": ["As", "As", "As", "As", "As", "As", "As", "As", "As", "As", "As", "As", "As", "As", "Zn", "Zn", "Zn", "Zn", "Zn", "Zn", "Zn", "Zn", "Zn", "Zn", "Zn", "Zn", "Zn", "Zn", "Zn", "Zn", "Zn", "Zn", "Zn", "Zn", "Zn", "Zn", "Zn", "Zn", "Zn", "Zn", "Zn", "Zn", "Zn", "Zn", "Zn", "Zn", "Zn", "Zn", "Zn", "Zn", "Zn", "Zn", "Zn", "Zn", "Zn", "Zn", "Zn", "Zn", "Zn", "Zn", "Zn", "Zn", "Zn", "Zn", "Zn", "Zn"], "positions_A": [[-8.918, -2.626, 17.338], [-7.152, -1.61, 18.744], [-10.684, 0.504, 17.451], [-8.923, 1.481, 18.885], [-7.198, 0.475, 17.424], [-5.355, 1.505, 18.712], [-8.924, 3.516, 17.486], [-7.117, 4.594, 18.766], [-3.565, 0.455, 17.35], [-1.839, 1.512, 18.768], [-5.389, 3.553, 17.325], [-3.592, 4.548, 18.716], [-7.147, 6.63, 17.349], [-5.395, 7.669, 18.763], [-0.0, 0.017, 14.807], [-1.094, 2.34, 14.252], [-2.604, 0.223, 14.502], [-4.085, -1.895, 14.229], [-5.622, -4.048, 14.237], [-2.182, 4.764, 14.294], [-3.696, 2.605, 14.229], [-5.219, 0.479, 14.219], [-6.713, -1.654, 14.21], [-3.29, 7.096, 14.764], [-4.776, 4.992, 14.237], [-6.317, 2.845, 14.382], [-7.789, 0.706, 14.703], [-1.369, -0.632, 11.847], [-2.464, 1.739, 11.847], [-3.97, -0.395, 11.847], [-5.476, -2.529, 11.847], [-6.982, -4.663, 11.847], [-3.559, 4.11, 11.847], [-5.065, 1.976, 11.847], [-6.571, -0.158, 11.847], [-0.958, 3.873, 11.847], [-4.655, 6.481, 11.847], [-6.16, 4.347, 11.847], [-7.666, 2.213, 11.847], [-2.054, 6.244, 11.847], [0.0, 0.0, 9.442], [-1.095, 2.371, 9.442], [-2.601, 0.237, 9.442], [-4.107, -1.897, 9.442], [-5.613, -4.031, 9.442], [-2.19, 4.742, 9.442], [-3.696, 2.608, 9.442], [-5.202, 0.474, 9.442], [-6.708, -1.66, 9.442], [-3.286, 7.114, 9.442], [-4.792, 4.98, 9.442], [-6.297, 2.845, 9.442], [-7.803, 0.711, 9.442], [-1.369, -0.632, 7.0], [-2.464, 1.739, 7.0], [-3.97, -0.395, 7.0], [-5.476, -2.529, 7.0], [-6.982, -4.663, 7.0], [-3.559, 4.11, 7.0], [-5.065, 1.976, 7.0], [-6.571, -0.158, 7.0], [-0.958, 3.873, 7.0], [-4.655, 6.481, 7.0], [-6.16, 4.347, 7.0], [-7.666, 2.213, 7.0], [-2.054, 6.244, 7.0]]}, "structure_after_dft": {"cell_A": [[-1.78, 9.248, 0.0], [-7.119, -6.165, 0.0], [0.0, 0.0, 25.885]], "symbols": ["As", "As", "As", "As", "As", "As", "As", "As", "As", "As", "As", "As", "As", "As", "Zn", "Zn", "Zn", "Zn", "Zn", "Zn", "Zn", "Zn", "Zn", "Zn", "Zn", "Zn", "Zn", "Zn", "Zn", "Zn", "Zn", "Zn", "Zn", "Zn", "Zn", "Zn", "Zn", "Zn", "Zn", "Zn", "Zn", "Zn", "Zn", "Zn", "Zn", "Zn", "Zn", "Zn", "Zn", "Zn", "Zn", "Zn", "Zn", "Zn", "Zn", "Zn", "Zn", "Zn", "Zn", "Zn", "Zn", "Zn", "Zn", "Zn", "Zn", "Zn"], "positions_A": [[-8.926, -2.626, 17.355], [-7.154, -1.607, 18.748], [-10.692, 0.494, 17.452], [-8.924, 1.489, 18.856], [-7.191, 0.476, 17.42], [-5.362, 1.505, 18.729], [-8.922, 3.526, 17.466], [-7.12, 4.59, 18.771], [-3.576, 0.458, 17.366], [-1.831, 1.506, 18.771], [-5.377, 3.558, 17.349], [-3.588, 4.552, 18.744], [-7.143, 6.63, 17.365], [-5.391, 7.672, 18.774], [0.006, 0.008, 14.77], [-1.088, 2.351, 14.267], [-2.594, 0.227, 14.447], [-4.09, -1.896, 14.24], [-5.616, -4.045, 14.248], [-2.186, 4.757, 14.304], [-3.694, 2.604, 14.233], [-5.211, 0.471, 14.226], [-6.713, -1.658, 14.219], [-3.294, 7.1, 14.744], [-4.785, 4.985, 14.249], [-6.315, 2.834, 14.322], [-7.791, 0.697, 14.69], [-1.369, -0.632, 11.844], [-2.464, 1.739, 11.844], [-3.97, -0.395, 11.844], [-5.476, -2.529, 11.844], [-6.982, -4.663, 11.844], [-3.559, 4.11, 11.844], [-5.065, 1.976, 11.844], [-6.571, -0.158, 11.844], [-0.958, 3.873, 11.844], [-4.655, 6.481, 11.844], [-6.16, 4.347, 11.844], [-7.666, 2.213, 11.844], [-2.054, 6.244, 11.844], [0.0, 0.0, 9.444], [-1.095, 2.371, 9.444], [-2.601, 0.237, 9.444], [-4.107, -1.897, 9.444], [-5.613, -4.031, 9.444], [-2.19, 4.742, 9.444], [-3.696, 2.608, 9.444], [-5.202, 0.474, 9.444], [-6.708, -1.66, 9.444], [-3.286, 7.114, 9.444], [-4.792, 4.98, 9.444], [-6.297, 2.845, 9.444], [-7.803, 0.711, 9.444], [-1.369, -0.632, 7.005], [-2.464, 1.739, 7.005], [-3.97, -0.395, 7.005], [-5.476, -2.529, 7.005], [-6.982, -4.663, 7.005], [-3.559, 4.11, 7.005], [-5.065, 1.976, 7.005], [-6.571, -0.158, 7.005], [-0.958, 3.873, 7.005], [-4.655, 6.481, 7.005], [-6.16, 4.347, 7.005], [-7.666, 2.213, 7.005], [-2.054, 6.244, 7.005]]}}, {"contact_thickness": "5 planes", "contact_strains": [0.0001, 0.0001], "area_A2": 76.8, "weight": 0.5, "values": {"electron_barrier_eV": 0.614, "hole_barrier_eV": 1.491, "work_function_of_slab_underside_eV": 4.203, "vacuum_level_change_on_adding_sheet_eV": -0.0, "rigid_work_of_separation_J_per_m2": 0.504, "spacing_between_outer_planes_A": 2.998}, "largest_force_eV_per_A": 0.038, "structure_from_learned_potential": {"cell_A": [[-1.78, 9.248, 0.0], [-7.119, -6.165, 0.0], [0.0, 0.0, 28.282]], "symbols": ["As", "As", "As", "As", "As", "As", "As", "As", "As", "As", "As", "As", "As", "As", "Zn", "Zn", "Zn", "Zn", "Zn", "Zn", "Zn", "Zn", "Zn", "Zn", "Zn", "Zn", "Zn", "Zn", "Zn", "Zn", "Zn", "Zn", "Zn", "Zn", "Zn", "Zn", "Zn", "Zn", "Zn", "Zn", "Zn", "Zn", "Zn", "Zn", "Zn", "Zn", "Zn", "Zn", "Zn", "Zn", "Zn", "Zn", "Zn", "Zn", "Zn", "Zn", "Zn", "Zn", "Zn", "Zn", "Zn", "Zn", "Zn", "Zn", "Zn", "Zn", "Zn", "Zn", "Zn", "Zn", "Zn", "Zn", "Zn", "Zn", "Zn", "Zn", "Zn", "Zn", "Zn"], "positions_A": [[-8.938, -2.672, 19.731], [-7.174, -1.654, 21.14], [-10.707, 0.465, 19.833], [-8.951, 1.436, 21.282], [-7.22, 0.433, 19.822], [-5.379, 1.46, 21.113], [-8.948, 3.477, 19.893], [-7.141, 4.554, 21.172], [-3.588, 0.416, 19.745], [-1.865, 1.473, 21.172], [-5.423, 3.504, 19.723], [-3.616, 4.508, 21.099], [-7.172, 6.582, 19.743], [-5.418, 7.625, 21.152], [-0.001, 0.014, 17.226], [-1.093, 2.339, 16.672], [-2.604, 0.222, 16.905], [-4.089, -1.896, 16.628], [-5.623, -4.051, 16.652], [-2.18, 4.762, 16.696], [-3.697, 2.603, 16.631], [-5.221, 0.479, 16.622], [-6.712, -1.654, 16.612], [-3.288, 7.097, 17.148], [-4.777, 4.991, 16.635], [-6.312, 2.847, 16.845], [-7.787, 0.703, 17.114], [-1.369, -0.632, 14.245], [-2.464, 1.739, 14.245], [-3.97, -0.395, 14.245], [-5.476, -2.529, 14.245], [-6.982, -4.663, 14.245], [-3.559, 4.11, 14.245], [-5.065, 1.976, 14.245], [-6.571, -0.158, 14.245], [-0.958, 3.873, 14.245], [-4.655, 6.481, 14.245], [-6.16, 4.347, 14.245], [-7.666, 2.213, 14.245], [-2.054, 6.244, 14.245], [0.0, 0.0, 11.837], [-1.095, 2.371, 11.837], [-2.601, 0.237, 11.837], [-4.107, -1.897, 11.837], [-5.613, -4.031, 11.837], [-2.19, 4.742, 11.837], [-3.696, 2.608, 11.837], [-5.202, 0.474, 11.837], [-6.708, -1.66, 11.837], [-3.286, 7.114, 11.837], [-4.792, 4.98, 11.837], [-6.297, 2.845, 11.837], [-7.803, 0.711, 11.837], [-1.369, -0.632, 9.446], [-2.464, 1.739, 9.446], [-3.97, -0.395, 9.446], [-5.476, -2.529, 9.446], [-6.982, -4.663, 9.446], [-3.559, 4.11, 9.446], [-5.065, 1.976, 9.446], [-6.571, -0.158, 9.446], [-0.958, 3.873, 9.446], [-4.655, 6.481, 9.446], [-6.16, 4.347, 9.446], [-7.666, 2.213, 9.446], [-2.054, 6.244, 9.446], [0.0, 0.0, 7.0], [-1.095, 2.371, 7.0], [-2.601, 0.237, 7.0], [-4.107, -1.897, 7.0], [-5.613, -4.031, 7.0], [-2.19, 4.742, 7.0], [-3.696, 2.608, 7.0], [-5.202, 0.474, 7.0], [-6.708, -1.66, 7.0], [-3.286, 7.114, 7.0], [-4.792, 4.98, 7.0], [-6.297, 2.845, 7.0], [-7.803, 0.711, 7.0]]}, "structure_after_dft": {"cell_A": [[-1.78, 9.248, 0.0], [-7.119, -6.165, 0.0], [0.0, 0.0, 28.282]], "symbols": ["As", "As", "As", "As", "As", "As", "As", "As", "As", "As", "As", "As", "As", "As", "Zn", "Zn", "Zn", "Zn", "Zn", "Zn", "Zn", "Zn", "Zn", "Zn", "Zn", "Zn", "Zn", "Zn", "Zn", "Zn", "Zn", "Zn", "Zn", "Zn", "Zn", "Zn", "Zn", "Zn", "Zn", "Zn", "Zn", "Zn", "Zn", "Zn", "Zn", "Zn", "Zn", "Zn", "Zn", "Zn", "Zn", "Zn", "Zn", "Zn", "Zn", "Zn", "Zn", "Zn", "Zn", "Zn", "Zn", "Zn", "Zn", "Zn", "Zn", "Zn", "Zn", "Zn", "Zn", "Zn", "Zn", "Zn", "Zn", "Zn", "Zn", "Zn", "Zn", "Zn", "Zn"], "positions_A": [[-8.948, -2.67, 19.648], [-7.178, -1.652, 21.047], [-10.714, 0.458, 19.736], [-8.952, 1.442, 21.161], [-7.217, 0.433, 19.719], [-5.387, 1.457, 21.029], [-8.945, 3.481, 19.771], [-7.144, 4.547, 21.076], [-3.601, 0.418, 19.662], [-1.854, 1.464, 21.07], [-5.408, 3.51, 19.644], [-3.614, 4.515, 21.027], [-7.17, 6.583, 19.663], [-5.414, 7.629, 21.068], [0.002, 0.012, 17.068], [-1.089, 2.355, 16.589], [-2.599, 0.227, 16.747], [-4.095, -1.9, 16.564], [-5.619, -4.041, 16.581], [-2.182, 4.754, 16.604], [-3.694, 2.604, 16.551], [-5.21, 0.47, 16.55], [-6.707, -1.658, 16.556], [-3.294, 7.096, 17.014], [-4.786, 4.986, 16.56], [-6.31, 2.842, 16.654], [-7.788, 0.699, 16.979], [-1.369, -0.632, 14.188], [-2.464, 1.739, 14.188], [-3.97, -0.395, 14.188], [-5.476, -2.529, 14.188], [-6.982, -4.663, 14.188], [-3.559, 4.11, 14.188], [-5.065, 1.976, 14.188], [-6.571, -0.158, 14.188], [-0.958, 3.873, 14.188], [-4.655, 6.481, 14.188], [-6.16, 4.347, 14.188], [-7.666, 2.213, 14.188], [-2.054, 6.244, 14.188], [0.0, 0.0, 11.854], [-1.095, 2.371, 11.854], [-2.601, 0.237, 11.854], [-4.107, -1.897, 11.854], [-5.613, -4.031, 11.854], [-2.19, 4.742, 11.854], [-3.696, 2.608, 11.854], [-5.202, 0.474, 11.854], [-6.708, -1.66, 11.854], [-3.286, 7.114, 11.854], [-4.792, 4.98, 11.854], [-6.297, 2.845, 11.854], [-7.803, 0.711, 11.854], [-1.369, -0.632, 9.544], [-2.464, 1.739, 9.544], [-3.97, -0.395, 9.544], [-5.476, -2.529, 9.544], [-6.982, -4.663, 9.544], [-3.559, 4.11, 9.544], [-5.065, 1.976, 9.544], [-6.571, -0.158, 9.544], [-0.958, 3.873, 9.544], [-4.655, 6.481, 9.544], [-6.16, 4.347, 9.544], [-7.666, 2.213, 9.544], [-2.054, 6.244, 9.544], [0.0, 0.0, 7.147], [-1.095, 2.371, 7.147], [-2.601, 0.237, 7.147], [-4.107, -1.897, 7.147], [-5.613, -4.031, 7.147], [-2.19, 4.742, 7.147], [-3.696, 2.608, 7.147], [-5.202, 0.474, 7.147], [-6.708, -1.66, 7.147], [-3.286, 7.114, 7.147], [-4.792, 4.98, 7.147], [-6.297, 2.845, 7.147], [-7.803, 0.711, 7.147]]}}], "run_times": ["starting structure from the learned potential PET-MAD, 2 runs (66 to 79 atoms): 38 to 44 s each on 16 vCPUs (Intel Xeon).", "r²SCAN+rVV10 relaxation in our DFT code, 2 runs (66 to 79 atoms): 209 to 247 s each on 16 vCPUs (AMD EPYC).", "r²SCAN+rVV10 single point in our DFT code (66 atoms): 169 s on 16 vCPUs (AMD EPYC).", "r²SCAN+rVV10 single points on the whole and its two parts in our DFT code, 2 runs (66 to 79 atoms): 144 to 353 s each on 16 vCPUs (AMD EPYC).", "r²SCAN+rVV10 single point in our DFT code (79 atoms): 127 s on 60 vCPUs (AMD EPYC).", "single point in r²SCAN+rVV10, in our DFT code, 2 runs (52 to 65 atoms): 185 to 256 s each on 16 vCPUs (Intel Xeon)."]}